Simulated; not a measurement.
{"formula": "Cs3BiPa2O9", "space_group": "P-3m1", "property": "refractive index and optical absorption", "method": {"name": "r²SCAN with spin–orbit coupling, by independent particles, with the shift that would give HSE06's gap without the coupling, and without excitons, local fields or phonons", "program": "dft", "known_error": "In our tests it missed 15 measured gaps of compounds of Tl, Pb or Bi by 0.4 eV on average, mostly too low, and eight refractive indices were 4% too high."}, "notes": ["Each transition is smeared by 0.1 eV, which limits how well an onset is placed.", "r²SCAN misplaces the f levels of Pa, so the transitions from or to them are unreliable.", "The remaining notes are on the crystal's structure and ground state.", "Few compounds of Pa have been made, so a missing competing phase is likelier than usual.", "Where empty 5f levels set the gap, that in r²SCAN can be far narrower than a hybrid functional's, and we haven't tested it against measurement.", "With spin–orbit coupling a gap in r²SCAN is usually too narrow, so it needn't be nearer the real one than the gap without."], "values": {"refractive_index_at_long_wavelengths": 2.22, "electronic_permittivity": 4.94, "refractive_index_at_589_nm": 2.39, "refractive_index_at_589_nm_by_polarisation": {"across c": 2.4, "along c": 2.38}, "birefringence_at_long_wavelengths": 0.008, "birefringence_at_589_nm": 0.011, "abbe_number": null, "onset_of_direct_absorption_at_1_per_μm_eV": 2.64, "onset_above_band_gap_eV": 0.38, "onset_of_direct_absorption_at_10_per_μm_eV": 2.71, "direct_absorption_at_589_nm_per_μm": 0, "efficiency_of_an_ideal_solar_cell_0.5_μm_thick_by_direct_absorption_percent": 8.2}, "structure": {"cell": {"a": 6.197, "c": 7.592}, "sites": [["Cs", "1a", 0, 0, 0], ["Cs", "2d", "1/3", "2/3", 0.3351], ["Bi", "1b", 0, 0, 0.5], ["Pa", "2d", "1/3", "2/3", 0.829], ["O", "3e", 0.5, 0, 0], ["O", "6i", 0.1651, 0.8349, 0.6651]], "relaxed_in": "r²SCAN", "starting_structure": "a calculated one from the Alexandria database"}, "ground_state": {"method": "r²SCAN", "program": "dft", "energy_above_hull_meV_per_atom": 18, "magnetic_order": "none"}, "notes_on_the_results": {"notes": ["Every transition is moved up by 0.93 eV, which without the coupling would make the least direct gap 2.73 eV, as in HSE06. The coupling narrows r²SCAN's least direct gap by 0.08 eV, to 1.71 eV, which the shift makes 2.64 eV. It narrows r²SCAN's band gap by 0.31 eV, and the same change turns the 2.57 eV in HSE06 into 2.26 eV.", "Up to 10 eV, the mean ε₂, smoothed by 0.1 eV, has peaks of 3.2 at 2.9 eV, 5.0 at 6.4 eV and 3.6 at 9.0 eV.", "The mean index rises by 0.3269 from 656 to 486 nm, for an Abbe number of 4.3, which doesn't count, since the crystal absorbs at or near those wavelengths.", "Sunlight (AM1.5G) offers 9.6 mA/cm² above the band gap of 2.26 eV, of which a film 500 nm thick on a mirror, with no reflection at its front, absorbs 4.6 by direct transitions. With only the radiative loss of a perfect absorber with that gap, a film's efficiency would be 8.2%. With so indirect a gap a real film also absorbs with a phonon's help, as silicon does, and could be far more efficient.", "Without the coupling, by the same functional and shift, absorption would reach 1 per μm at 2.73 eV, which is 0.16 eV above its band gap of 2.57 eV; the index at 589 nm would be 2.35; a film's efficiency would be 7.7%."]}, "run_times": {"this_property": ["HSE06 single point with band energies (15 atoms, 36 k-points, bands at 4 k-points): 85 s on 16 vCPUs (Intel Xeon).", "r²SCAN+SOC single point with band energies (15 atoms, 36 k-points, with a search for the band edges over many further k-points): 13 s on 16 vCPUs (Intel Xeon).", "r²SCAN+SOC single point with independent-particle optics (15 atoms, 100 k-points, 6,400-point k-mesh for the optics, 152 empty bands): 86 min on 32 vCPUs (Intel Xeon).", "r²SCAN single point with independent-particle optics (15 atoms, 100 k-points, 6,400-point k-mesh for the optics, 137 bands): 2.3 min on 16 vCPUs (Intel Xeon).", "r²SCAN single point with independent-particle optics (15 atoms, 100 k-points, 137 bands, k·p interpolation between the k-points): 1.7 min on 4 vCPUs (Intel Xeon).", "Together these used 47 vCPU-hours."]}}